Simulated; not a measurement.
{"material": "amorphous Zn₅₂Al₂₅Ge₁₅In₈ oxide", "nominal_atomic_percent": {"Al": 10.8, "Ge": 6.48, "In": 3.46, "O": 56.8, "Zn": 22.46}, "how_its_cells_were_made": "The learned potential PET-MAD-S 1.6 cooled 6 melts of about 99 atoms (starting temperature 3100 to 3600 K) at 67 to 79 K/ps, with its pressure corrected to DFT's, to 45% of their starting temperature, and then to 300 K in a few ps. VASP, in r²SCAN+rVV10 without spin, then relaxed each glass's atoms and volume at 0 K. Springs kept the hot anions from pairing. So fast a quench leaves more disorder than a real glass has, and the composition may really crystallise or unmix.", "cell": "Number 3 of 6. One cell's values scatter about the glass's.", "atoms_in_the_cell": {"Al": 11, "Ge": 7, "In": 3, "O": 57, "Zn": 22}, "structure": {"method": "A learned potential's quench, last relaxed in r²SCAN+rVV10 by our DFT code.", "cubic_cell_side_angstrom": 10.743, "positions_angstrom": {"Al": [[0.22, 9.34, 2.71], [1.83, 8.83, 6.51], [3.84, 4.89, 9.32], [6.75, 3.79, 8.16], [1.82, 3.33, 4.87], [2.98, 2.45, 10.46], [1.19, 3.75, 8.08], [8.76, 10.27, 4.38], [7.77, 0.64, 9.4], [9.72, 4.79, 4.48], [2.7, 9.12, 9.57]], "Ge": [[5.77, 6.18, 0.34], [3.57, 9.14, 3.67], [3.14, 7.52, 1.5], [7.5, 9.58, 7.31], [7.1, 4.8, 5.15], [5.01, 7.16, 5.08], [4.96, 2.96, 4.09]], "In": [[9.31, 5.7, 9.47], [6.06, 2.43, 0.61], [1.63, 6.3, 3.91]], "O": [[6.53, 0.22, 8.09], [6.49, 4.6, 0.59], [4.26, 6.63, 6.55], [1.86, 6.28, 1.81], [3.71, 2.7, 5.32], [0.13, 3.56, 4.08], [3.6, 7.19, 3.91], [10.55, 4.14, 9.13], [9.2, 5.73, 0.82], [4.45, 9.36, 9.71], [10.32, 6.33, 3.94], [10.38, 7.42, 9.49], [0.17, 2.09, 7.65], [2.74, 9.52, 5.23], [2.36, 2.61, 8.85], [4.46, 6.25, 1.53], [2.37, 7.87, 10.72], [5.59, 4.58, 4.15], [10.18, 8.41, 1.47], [6.71, 3.64, 6.41], [7.52, 5.35, 8.54], [7.55, 10.08, 5.63], [0.61, 10.01, 7.01], [4.5, 2.75, 2.37], [1.95, 1.81, 0.98], [4.85, 6.33, 9.59], [10.15, 9.23, 4.26], [6.88, 0.21, 0.18], [6.45, 8.2, 7.6], [10.64, 0.27, 2.17], [7.73, 10.37, 2.97], [4.47, 1.5, 10.42], [1.93, 8.79, 2.77], [9.41, 1.03, 10.41], [3.5, 4.08, 0.11], [6.68, 6.58, 5.18], [1.57, 10.41, 9.75], [6.76, 7.63, 0.57], [8.97, 8.12, 6.91], [7.54, 2.5, 9.16], [8.18, 4.24, 3.71], [1.25, 7.27, 5.87], [9.35, 1.18, 4.65], [3.51, 0.76, 7.34], [3.99, 0.18, 3.52], [8.76, 5.26, 5.91], [2.72, 8.43, 7.96], [2.31, 5.21, 8.58], [4.98, 3.8, 8.47], [6.19, 1.74, 4.37], [2.6, 4.45, 3.73], [1.57, 4.19, 6.38], [7.82, 2.44, 1.76], [8.74, 10.15, 8.49], [4.27, 8.88, 1.89], [1.48, 1.54, 4.83], [5.21, 8.87, 4.57]], "Zn": [[9.98, 7.59, 5.39], [3.99, 2.65, 7.32], [3.32, 4.56, 1.96], [0.49, 0.57, 0.3], [5.69, 9.42, 0.49], [7.94, 2.22, 3.75], [10.69, 0.99, 6.09], [0.55, 7.14, 0.44], [7.67, 6.69, 7.11], [0.11, 1.74, 3.38], [10.23, 8.92, 8.3], [2.39, 6.04, 6.88], [3.24, 1.17, 2.15], [8.49, 0.53, 1.41], [3.15, 0.67, 5.4], [8.57, 7.57, 1.15], [4.68, 7.84, 8.21], [9.64, 2.47, 9.12], [6.11, 10.55, 4.16], [4.77, 0.31, 8.78], [1.63, 0.77, 8.15], [8.21, 4.36, 1.64]]}}, "density": {"method": "The volume that VASP's r²SCAN+rVV10 gave after the learned potential's quench.", "known_error": "It was 4% from the measured density (root mean square) in 45 oxide glasses and dense films.", "g_per_cm3": 4.69}, "thermal_conductivity": {"method": "Calculated by the harmonic theory of Allen and Feldman, in r²SCAN+rVV10 without spin, by our plane-wave PAW DFT code. That relaxed the cell's atoms again at its volume, to 0.003 eV/Å, and found its force constants by perturbation theory, at 500 eV and Γ. They were interpolated to 4×4×4 wavevectors, with the long-ranged forces of the Born charges. A mode's diffusivity sums its couplings to the others by the heat flux, and we gave that sum's delta function a Gaussian's standard deviation of 1.1 meV, which is four spacings of the lower half of the modes. The modes have Bose–Einstein statistics, and the structure is frozen at every temperature. Anharmonicity, the long free paths of sound waves, any electrons' heat and a film's interfaces are left out.", "known_error": "It usually reads low, and it failed its check on films. For about 55 bulk oxide glasses at room temperature, it gave a median 0.8 of the measured value, and 0.65 to 1.1 for eight in ten. About a quarter of those were measured as diffusivities, which we multiplied by our own heat capacities. For 19 oxide and nitride films the median was 0.8 too, but that range was 0.5 to 1.6, and it predicted the changes between one laboratory's films no better than assuming none. In–Zn and In–Ga–Zn oxides read 0.45 to 0.75, and no oxide of Hf or Zr could be checked. Other temperatures are nearly unchecked, and the cold values can be much lower still, as Si₃N₄'s was at 100 K.", "at_300_k_w_per_m_k": 0.722, "along_x_y_and_z_at_300_k_w_per_m_k": [0.729, 0.702, 0.734], "by_temperature_w_per_m_k": {"100 K": 0.401, "150 K": 0.529, "200 K": 0.617, "250 K": 0.678, "300 K": 0.722, "400 K": 0.776, "500 K": 0.807, "600 K": 0.826}}, "dielectric_response": {"method": "Perturbation theory in r²SCAN+rVV10 by our DFT code, on a shifted 2×2×2 mesh, with the ions' part from the harmonic modes at Γ. One soft mode can dominate that part in a cell.", "known_error": "These weren't themselves checked against measurements. In 356 oxide cells both constants were a median 2% above those of a method in VASP, whose static constant erred by about 25% against measured oxides. That one was 1.6 to 1.8 times too high for five of nine films with much La or Zr, and only 0.4 to 0.6 of the four highest measured constants, those of Nb₂O₅, SrTa₂O₆, LaLuO₃ and a bismuth borate.", "electronic_dielectric_constant": 3.43, "static_dielectric_constant": 11.2, "mean_born_charges_e": {"Al": 2.69, "Ge": 3.47, "In": 3.08, "O": -1.91, "Zn": 2.09}}, "run_times": ["r²SCAN+rVV10 relaxation, perturbation theory with a field and Allen–Feldman sums in our DFT code (100 atoms): 552 s on 16 vCPUs (AMD EPYC)."]}